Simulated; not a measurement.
{"formula": "CaAg3", "space_group": "Pmmn", "property": "electric field gradients and quadrupole couplings", "method": {"name": "r²SCAN", "program": "dft", "known_error": "In our tests on 74 crystals, 83 quadrupole couplings of various elements lay typically 10% from the measured ones, and within 25% four times in five, though small ones can be far off."}, "notes": ["The gradients are for atoms at rest. Vzz is the tensor's principal value of largest size. A coupling is the size of eQVzz/h, for the isotope's tabulated quadrupole moment Q (Stone, IAEA, INDC(NDS)-0833, 2021). A site's number counts its element's sites in the structure's order."], "caution": "Some of these results are doubtful; see the notes after them.", "structure": {"origin_choice": 2, "cell": {"a": 4.889, "b": 6.168, "c": 5.477}, "sites": [["Ca", "2a", 0.25, 0.25, 0.147], ["Ag", "2b", 0.25, 0.75, 0.216], ["Ag", "4e", 0.25, 0.0075, 0.6536]], "relaxed_in": "r²SCAN", "starting_structure": "a calculated one from the Alexandria database"}, "values": {"sites": {"Ca": {"Vzz_1e21_V_per_m2": -0.21, "asymmetry": 0.15, "Vzz_axis": "along a", "isotope": "43Ca", "quadrupole_coupling_size_MHz": 0.207, "highest_NQR_line_MHz": 0.044}, "Ag1": {"Vzz_1e21_V_per_m2": 4.71, "asymmetry": 0.25}, "Ag2": {"Vzz_1e21_V_per_m2": 3.46, "asymmetry": 0.22}}}, "ground_state": {"method": "r²SCAN", "program": "dft", "energy_above_hull_meV_per_atom": 43, "magnetic_order": "none"}, "notes_on_the_results": {"notes": ["At Ca, a coarser mesh of k-points changes the gradient by 18%.", "At Ag1 and Ag2, a coarser mesh of k-points may change the gradient by up to a quarter, or by 0.04 × 10²¹ V/m² where it is small.", "The remaining notes are on the crystal's structure and ground state.", "Another structure of this formula, one from Alexandria in space group R-3m, lies 26 meV per atom below the crystal."]}, "run_times": {"this_property": ["r²SCAN single point with electric field gradients, 2 runs (8 atoms): 14 s (1,120 k-points) and 27 s (2,376 k-points) on 16 vCPUs (AMD EPYC)."]}}